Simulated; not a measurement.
{"material": "amorphous SiO₂/largely crystalline HfO₂ with an oxide layer of 75% Nb and 25% Te", "family": "dipole layers between amorphous silica and largely crystalline hafnia", "design": {"dopant": "Te", "codopant": "Nb", "share": 75}, "added_cations_1e14_per_cm2": {"Nb": 5.44, "Te": 1.81}, "method": "Learned potentials made this structure. NEP89 quenched the two films, and PET-MAD relaxed them, and then, with every mass set to 25 u, melted the middle of the stack at 5000 K, held it at 3200 K for 4.5 ps, cooled it to 1400 K in 9 ps and then to 100 K, and relaxed it. r²SCAN at 500 eV (PAW, Γ point, dipole correction) then relaxed it for up to 12 steps, towards 0.12 eV/Å. Atoms tagged 0 stayed where the potentials put them, and those tagged 2 moved as one body. The undoped stacks' and crystalline oxides' values were calculated beforehand in the DFT code, with the same PAW files. A threshold shift is the vacuum step of a blank, which is the same stack with a layer of HfO₂, less this stack's.", "check_against_measurements": "This method missed its check: for six elements, differences between mean shifts were 0.32 V off, where 0.25 was allowed and predicting no change gives 0.44. That supports a large change's direction, and not its size. The other quantities are unchecked. No measured shift was compared for Nb. No measured shift was compared for Te.", "limits": "There is no silicon channel, gate metal or fixed charge, and the layer was put at the interface by hand. The potentials have no explicit long-range electrostatics. PET-MAD's energies favour large dipoles more than r²SCAN's do, so it probably exaggerates differences between layers. The slab's free faces can set its gap. The melt's height is fixed by an assumed volume for each oxide, which the added thickness mostly repeats.", "note": "This is one small glass. Its step scatters from glass to glass by 0.6 to 1.2 V, depending on the layer, so only the mean of many is a prediction. A state's shares are as the DFT code divides it among the atoms, and another division would give other shares.", "zero_of_the_shifts": "The blank only adds HfO₂ to HfO₂, which should shift nothing, yet its vacuum step lies 0.26 ± 0.05 V from that of the stack with no layer, for an unknown cause. So the zero of these shifts is unsure by about that much, and those from the blank were mostly more negative than the measured ones.", "threshold_shift_of_all_cells_V": {"mean": -0.487, "standard_error": 0.064, "cells": 126, "mean_from_the_stack_with_no_layer": -0.21}, "r2SCAN": {"vacuum_step_hafnia_less_silica_eV": 0.069, "slab_gap_eV": 2.067, "highest_filled_state_shares": {"O": 0.95, "Si": 0.0, "Hf": 0.04, "Nb": 0.0, "Te": 0.0}, "lowest_empty_state_shares": {"O": 0.3, "Si": 0.01, "Hf": 0.02, "Nb": 0.67, "Te": 0.0}, "threshold_shift_V": -2.455, "largest_force_left_eV_per_angstrom": 0.12, "dopants": {"Nb": {"effective_coordination_number": 5.01, "oxygen_bond_angstrom": 1.952, "share_of_its_oxygens_on_Si": 0.28, "share_of_its_oxygens_on_Hf": 0.56}, "Te": {"effective_coordination_number": 2.97, "oxygen_bond_angstrom": 1.862, "share_of_its_oxygens_on_Si": 0.0, "share_of_its_oxygens_on_Hf": 0.67}}, "Si_O_Si_bridges": 43, "oxygens_on_one_Si": 10, "O_O_bonds": 0}, "structure_from_the_learned_potentials": {"cell_angstrom": [10.5, 10.5, 30.0], "elements": "O Si Si Si O O O Si O O O Si Si O Si O Si Si Si O Si O O Si O O O Si Si O O O O O Si O O Si O O Si O O O O Si O O Si O O O O Si O Si O O O Si Si O O Si O O O O O O O O Hf O O Hf O O O O Hf O O Hf Hf O Hf O O O Hf O Hf O O O O O Hf O Hf O O O Hf O O Hf O O Hf Hf O O Hf O O O O Hf Hf O O O O Hf O Hf O O Hf O O O Hf O O O Hf O Hf O O Hf O Nb Te O O O O Nb O O O O O O O O Nb Te Nb Nb O O Nb O O O O", "tags": "111000111110010001101110010110011100010110000011001010110000011100100001212122111212211222111112212121112212111121222211221111222212112222221121111111111111111111111111111", "positions_angstrom": [[5.837, 1.889, 10.234], [5.032, 3.049, 11.044], [6.76, 6.888, 9.175], [1.159, 3.825, 6.041], [6.919, 7.622, 6.057], [6.469, 1.469, 6.278], [10.152, 4.323, 10.022], [8.589, 4.546, 10.467], [9.975, 9.908, 12.471], [7.886, 0.748, 11.305], [4.253, 2.248, 12.239], [8.874, 3.632, 6.366], [10.361, 4.846, 8.542], [6.096, 4.496, 18.592], [3.841, 4.795, 5.845], [1.033, 4.197, 7.628], [7.846, 0.888, 6.955], [7.416, 1.561, 9.958], [3.288, 9.549, 10.219], [4.77, 3.497, 5.446], [5.526, 5.984, 11.835], [10.081, 0.87, 10.206], [4.458, 0.287, 14.091], [8.081, 8.376, 6.94], [1.217, 0.791, 8.278], [8.864, 5.212, 11.958], [1.856, 8.238, 7.458], [6.523, 7.211, 14.579], [0.592, 10.42, 9.441], [8.982, 2.022, 6.66], [10.392, 9.069, 8.91], [6.317, 6.457, 13.151], [3.212, 7.936, 10.424], [3.914, 6.082, 12.099], [2.26, 1.358, 7.175], [3.602, 4.779, 7.444], [3.718, 9.927, 8.668], [9.47, 0.728, 11.703], [2.317, 4.683, 5.252], [8.008, 3.079, 10.145], [3.784, 0.734, 12.687], [7.567, 8.204, 8.5], [1.594, 2.268, 6.026], [10.159, 4.002, 5.415], [4.715, 6.122, 5.523], [6.066, 3.047, 6.329], [5.841, 4.364, 11.636], [5.942, 6.972, 10.597], [0.318, 7.854, 7.934], [0.245, 6.421, 8.708], [1.764, 10.038, 10.488], [8.157, 9.908, 6.399], [2.138, 0.726, 13.029], [4.162, 3.597, 8.386], [10.071, 1.99, 12.515], [2.749, 7.183, 11.804], [7.372, 3.883, 5.804], [3.384, 2.216, 7.987], [7.768, 0.681, 8.541], [3.17, 9.232, 7.292], [5.41, 7.195, 6.533], [4.032, 3.776, 9.976], [7.81, 5.699, 9.606], [4.898, 9.79, 15.301], [5.585, 6.609, 8.048], [2.811, 0.039, 6.398], [4.129, 10.287, 11.402], [9.612, 7.793, 6.813], [8.996, 4.578, 7.689], [4.389, 8.449, 6.601], [5.712, 3.369, 7.901], [2.69, 8.324, 12.963], [4.237, 0.003, 24.319], [5.559, 8.518, 14.58], [5.71, 0.004, 22.934], [2.915, 10.418, 20.395], [2.945, 8.76, 24.691], [8.23, 7.002, 22.74], [7.099, 1.647, 21.076], [7.829, 6.566, 19.419], [1.037, 9.236, 13.487], [8.233, 3.503, 22.741], [9.43, 8.849, 20.437], [4.238, 3.503, 24.322], [6.822, 5.256, 23.225], [6.78, 8.779, 21.128], [6.943, 5.998, 17.588], [5.705, 7.004, 22.932], [0.138, 1.753, 24.742], [0.138, 8.754, 24.744], [7.004, 3.511, 20.326], [9.47, 1.926, 17.525], [1.774, 5.545, 17.529], [7.211, 10.099, 18.716], [1.849, 5.192, 21.137], [2.984, 0.004, 22.733], [5.385, 8.752, 24.747], [2.829, 2.956, 14.424], [9.489, 3.503, 24.322], [1.076, 4.244, 12.901], [1.571, 5.258, 23.22], [2.201, 1.833, 20.877], [8.743, 9.857, 16.147], [4.917, 3.065, 20.287], [1.575, 1.755, 23.218], [0.454, 7.006, 22.929], [5.982, 10.481, 16.343], [6.825, 1.753, 23.227], [4.239, 6.128, 20.362], [4.337, 9.022, 20.046], [6.038, 7.044, 20.414], [9.598, 7.494, 19.115], [5.709, 3.504, 22.935], [2.954, 3.987, 18.597], [1.574, 8.756, 23.217], [0.458, 0.005, 22.928], [0.136, 5.255, 24.744], [5.383, 5.255, 24.748], [1.835, 8.817, 21.051], [3.07, 3.652, 20.637], [9.487, 7.004, 24.321], [8.236, 10.497, 22.741], [5.777, 7.587, 18.351], [3.042, 5.282, 15.962], [0.911, 7.052, 16.42], [8.104, 10.316, 20.606], [2.982, 3.506, 22.738], [9.492, 0.001, 24.321], [8.196, 5.256, 24.695], [8.198, 1.756, 24.696], [5.301, 9.591, 18.336], [2.942, 5.26, 24.691], [2.728, 7.405, 18.229], [4.294, 0.862, 18.81], [6.823, 8.754, 23.225], [2.978, 7.013, 22.735], [0.457, 3.506, 22.929], [2.946, 1.756, 24.69], [4.234, 7.005, 24.32], [5.386, 1.753, 24.747], [2.5, 6.993, 20.441], [9.742, 0.987, 20.119], [8.196, 8.753, 24.698], [4.857, 2.776, 18.228], [6.07, 6.213, 15.766], [10.382, 5.715, 13.004], [10.278, 2.488, 19.197], [1.239, 6.559, 11.813], [8.897, 3.668, 19.641], [6.758, 2.053, 18.069], [6.673, 5.246, 21.188], [9.421, 3.59, 16.04], [10.437, 8.836, 17.742], [3.779, 9.365, 16.442], [10.471, 7.498, 13.938], [0.308, 4.218, 17.174], [0.965, 9.443, 15.441], [8.749, 7.076, 17.166], [0.746, 6.373, 19.253], [8.071, 4.484, 16.767], [1.141, 2.463, 13.567], [4.153, 4.215, 14.921], [9.61, 8.164, 15.876], [7.753, 0.91, 16.87], [2.025, 10.048, 18.58], [0.284, 2.274, 15.1], [1.848, 8.797, 17.234], [8.066, 7.661, 14.769], [9.737, 4.88, 14.605], [8.048, 2.085, 15.507], [4.786, 3.074, 16.243]]}, "structure_after_r2SCAN": {"cell_angstrom": [10.5, 10.5, 30.0], "elements": "O Si Si Si O O O Si O O O Si Si O Si O Si Si Si O Si O O Si O O O Si Si O O O O O Si O O Si O O Si O O O O Si O O Si O O O O Si O Si O O O Si Si O O Si O O O O O O O O Hf O O Hf O O O O Hf O O Hf Hf O Hf O O O Hf O Hf O O O O O Hf O Hf O O O Hf O O Hf O O Hf Hf O O Hf O O O O Hf Hf O O O O Hf O Hf O O Hf O O O Hf O O O Hf O Hf O O Hf O Nb Te O O O O Nb O O O O O O O O Nb Te Nb Nb O O Nb O O O O", "tags": "111000111110010001101110010110011100010110000011001010110000011100100001212122111212211222111112212121112212111121222211221111222212112222221121111111111111111111111111111", "positions_angstrom": [[5.807, 1.913, 10.206], [5.001, 3.067, 11.023], [6.757, 6.891, 9.17], [1.159, 3.825, 6.041], [6.919, 7.622, 6.057], [6.469, 1.469, 6.278], [10.138, 4.32, 10.016], [8.568, 4.549, 10.449], [9.906, 9.928, 12.443], [7.844, 0.766, 11.282], [4.187, 2.278, 12.188], [8.874, 3.632, 6.366], [10.361, 4.846, 8.542], [5.998, 4.544, 18.504], [3.841, 4.795, 5.845], [1.033, 4.197, 7.628], [7.846, 0.888, 6.955], [7.385, 1.576, 9.94], [3.268, 9.549, 10.213], [4.77, 3.497, 5.446], [5.481, 5.992, 11.801], [10.058, 0.877, 10.19], [4.372, 0.349, 14.044], [8.081, 8.376, 6.94], [1.217, 0.791, 8.278], [8.803, 5.21, 11.932], [1.856, 8.238, 7.458], [6.42, 7.265, 14.515], [0.574, 10.428, 9.44], [8.982, 2.022, 6.66], [10.392, 9.069, 8.91], [6.253, 6.454, 13.119], [3.192, 7.938, 10.393], [3.869, 6.079, 12.044], [2.26, 1.358, 7.175], [3.602, 4.779, 7.444], [3.718, 9.927, 8.668], [9.424, 0.749, 11.68], [2.317, 4.683, 5.252], [7.987, 3.088, 10.104], [3.706, 0.773, 12.642], [7.567, 8.204, 8.5], [1.594, 2.268, 6.026], [10.159, 4.002, 5.415], [4.715, 6.122, 5.523], [6.066, 3.047, 6.329], [5.815, 4.374, 11.603], [5.932, 6.983, 10.578], [0.318, 7.854, 7.934], [0.245, 6.421, 8.708], [1.742, 10.032, 10.482], [8.157, 9.908, 6.399], [2.065, 0.758, 12.948], [4.162, 3.597, 8.386], [10.006, 2.028, 12.475], [2.702, 7.184, 11.768], [7.372, 3.883, 5.804], [3.384, 2.216, 7.987], [7.768, 0.681, 8.541], [3.17, 9.232, 7.292], [5.41, 7.195, 6.533], [3.998, 3.798, 9.961], [7.8, 5.7, 9.574], [4.815, 9.818, 15.215], [5.585, 6.609, 8.048], [2.811, 0.039, 6.398], [4.099, 10.307, 11.383], [9.612, 7.793, 6.813], [8.996, 4.578, 7.689], [4.389, 8.449, 6.601], [5.712, 3.369, 7.901], [2.65, 8.322, 12.929], [4.121, 0.08, 24.216], [5.468, 8.577, 14.438], [5.594, 0.081, 22.831], [2.804, 10.487, 20.318], [2.829, 8.837, 24.588], [8.114, 7.079, 22.637], [6.955, 1.714, 20.972], [7.689, 6.654, 19.332], [0.987, 9.248, 13.423], [8.117, 3.58, 22.638], [9.316, 8.944, 20.318], [4.121, 3.58, 24.219], [6.706, 5.333, 23.123], [6.66, 8.875, 21.022], [6.81, 6.069, 17.526], [5.589, 7.081, 22.829], [0.022, 1.83, 24.639], [0.022, 8.831, 24.642], [6.849, 3.592, 20.279], [9.341, 2.01, 17.458], [1.621, 5.6, 17.443], [7.111, 10.186, 18.594], [1.718, 5.254, 21.031], [2.868, 0.081, 22.63], [5.269, 8.829, 24.644], [2.791, 2.927, 14.373], [9.373, 3.58, 24.219], [1.054, 4.303, 12.883], [1.455, 5.335, 23.117], [2.058, 1.904, 20.767], [8.665, 9.902, 16.075], [4.774, 3.135, 20.177], [1.459, 1.832, 23.116], [0.337, 7.083, 22.826], [5.908, 10.522, 16.221], [6.709, 1.83, 23.124], [4.108, 6.214, 20.252], [4.25, 9.128, 19.961], [5.904, 7.135, 20.343], [9.468, 7.558, 19.039], [5.593, 3.581, 22.832], [2.818, 4.055, 18.484], [1.458, 8.833, 23.114], [0.342, 0.082, 22.825], [0.02, 5.332, 24.642], [5.267, 5.332, 24.645], [1.728, 8.896, 20.942], [2.924, 3.718, 20.542], [9.371, 7.081, 24.219], [8.119, 10.574, 22.638], [5.652, 7.669, 18.267], [2.813, 5.318, 15.798], [0.789, 7.108, 16.312], [7.972, 10.395, 20.512], [2.866, 3.583, 22.635], [9.376, 0.078, 24.218], [8.08, 5.333, 24.592], [8.082, 1.833, 24.594], [5.179, 9.661, 18.238], [2.826, 5.336, 24.588], [2.609, 7.452, 18.136], [4.168, 0.941, 18.677], [6.707, 8.831, 23.122], [2.862, 7.09, 22.633], [0.341, 3.583, 22.826], [2.83, 1.833, 24.587], [4.118, 7.082, 24.217], [5.27, 1.83, 24.645], [2.368, 7.056, 20.356], [9.575, 1.115, 20.026], [8.08, 8.83, 24.595], [4.713, 2.854, 18.127], [5.912, 6.316, 15.713], [10.312, 5.754, 12.978], [10.124, 2.608, 19.123], [1.196, 6.574, 11.752], [8.718, 3.758, 19.513], [6.607, 2.1, 17.91], [6.532, 5.339, 21.096], [9.268, 3.618, 15.975], [10.345, 8.876, 17.667], [3.713, 9.389, 16.36], [10.385, 7.544, 13.844], [0.125, 4.298, 17.132], [0.897, 9.502, 15.35], [8.632, 7.128, 17.087], [0.614, 6.43, 19.151], [7.908, 4.566, 16.596], [1.077, 2.517, 13.515], [4.002, 4.3, 14.816], [9.496, 8.206, 15.803], [7.629, 0.952, 16.792], [1.934, 10.109, 18.477], [0.224, 2.372, 15.05], [1.74, 8.854, 17.153], [7.967, 7.701, 14.682], [9.67, 4.932, 14.537], [7.97, 2.116, 15.402], [4.708, 3.255, 16.158]]}, "run_times": ["melt and quench of 2 cells with the learned potential PET-MAD, 64 runs (171 atoms): 3,088 to 7,959 s each on 4 vCPUs (AMD EPYC, Intel Xeon).", "r²SCAN relaxation, 128 runs (171 atoms): 127 to 1,144 s each on 16 vCPUs (AMD EPYC, Intel Xeon).", "HSE06 single point, 4 runs (171 atoms): 452 to 833 s each on 16 vCPUs (AMD EPYC, Intel Xeon)."]}